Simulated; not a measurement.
{"material": "amorphous ZrO₂", "defect": "interstitial Ti", "method": "These results are calculated by density functional theory, in the hybrid HSE06 unless a key names another functional. The film is modelled by 6 periodic cells, with no surface, which were chosen from 12 for a low energy and a wide gap. First the learned potential PET-MAD-S 1.6 quenched them from the melt at about 70 K/ps, with springs to keep hot anions from pairing. r²SCAN then aged each by keeping whichever of over 100 local disturbances lowered it, and r²SCAN+rVV10 relaxed it to zero stress. Plain r²SCAN then relaxed its atoms once more. Each site is a random hollow of a cell. The film only relaxes about the defect, and isn't melted or annealed with it, so an impurity that was there during growth may be bonded otherwise. The search can move the defect by a bond or more, and to another place at each charge. Our plane-wave PAW DFT code relaxed each charge at fixed volume and spin, first in r²SCAN (500 eV) from distorted starts and from the neighbouring charges' structures, and then in HSE06 (450 eV) from the best of those, at Γ. Spin–orbit coupling and zero-point motion are left out. Charged cells have Kumagai and Oba's correction, and vertical levels that of Gake et al., both in our own code, with the film's dielectric constants from perturbation theory in r²SCAN, at Γ in one to three of its cells.", "known_error": "In our tests, mostly on vacancies, H and main-group guests in oxides and nitrides, a site's thermodynamic level in HSE06 moved by 0.05 eV in VASP at the same structures (root mean square), by 0.2 in a cell four times as large, and by 0.2 with 60% more starts, which moved a mean of six sites by 0.1. Most hardly moved, and a few by 1 eV or more. Those starts moved HSE06's vertical levels by 0.4 eV, and formation energies in both HSE06 and r²SCAN by 0.2, apart from two sites in Si₃N₄. Where we compared them, HSE06's gaps of such cells lay from about 1.5 eV under measured ones (SiO₂ and AlN) to about 1 over (Nb₂O₅), so whether a level near an edge is in a real film's gap isn't settled.", "check_against_measurements": "In HSE06, eleven vertical levels in amorphous oxides were 0.9 eV from measured absorption, photoemission and detrapping energies (root mean square), which misses our bar of 0.6, though an absorption also has the attraction that these leave out. The error in a change was 1.2 eV, against 2.1 for predicting none. HSE06's thermodynamic levels in two silicate glasses failed against redox potentials in melts: under 80% of pairs were in order, and changes were worse than predicting none. A melt compensates each charge and these cells don't, and the errors follow the defect's charge, by about 1 eV for each unit.", "definitions": "A level is the Fermi level at which two relaxed charges are equal in energy, whatever barrier lies between them. A vertical level keeps the atoms of its first charge, and has no attraction between electron and hole. Each method's edges are its own highest filled and lowest empty levels of the same cell with nothing added. They can be tail states, and they and the film's own traps can lie on the miscoordinated atoms that a fast quench leaves. U is the level at which a charge gains an electron less that at which it loses one. It is given only at sites where every carrier is on or beside the defect, and the spin on the Ti changes in both steps with no bond between anions made or broken, so its mean needn't be the difference of the mean levels. A carrier counts as spread if under about half of it lies in a sphere of 15 atoms' volume. So small a cell can't hold a shallow, hydrogen-like state. A state with no unpaired electron is spin-restricted. Each method has its own state of each charge, which is the lowest that it found, except that one with a spread carrier has to be 0.7 eV lower to count, and one with a carrier trapped elsewhere 0.5 eV. Charges that weren't tried can be lower, as the film itself can trap further carriers. A bond is any contact within 0.45 Å of the covalent radii's sum that no third atom bridges at over 80°. Formation energies have the Fermi level at the method's own valence edge, and exchange atoms with ω-Ti. They leave out what the glass itself gained, where undoing the defect shows a gain. If the Ti held all the change, its formal valence would be the charge. An atom's spin or share is that in its Voronoi cell.", "charges_tried": ["+4", "+3", "+2", "+1", "0"], "site": "6 of 6", "place_angstrom": [10.04, 4.48, 1.4], "the_host_cells_atoms_by_number_of_bonds_in_r2scan": {"O": {"2": 3, "3": 46, "4": 23}, "Zr": {"5": 1, "6": 15, "7": 19, "8": 1}}, "structure_before_relaxing_made_from_the_r2scan_host": {"lattice_angstrom": [[10.994, 0.081, 0.074], [0.081, 10.905, 0.126], [0.074, 0.126, 11.398]], "positions_angstrom": {"O1": [4.86, 6.27, 2.72], "O2": [1.33, 9.78, 9.16], "O3": [1.56, 4.63, 2.19], "O4": [8.63, 9.08, 5.44], "O5": [1.15, 8.59, 0.86], "O6": [3.17, 3.55, 7.18], "O7": [1.29, 1.63, 1.76], "O8": [3.25, 0.79, 4.55], "O9": [8.78, 1.88, 11.35], "O10": [1.94, 6.89, 8.3], "O11": [4.23, 0.2, 7.14], "O12": [4.74, 4.0, 4.58], "O13": [1.36, 8.25, 5.72], "O14": [10.68, 7.02, 3.38], "O15": [9.12, 9.49, 0.29], "O16": [6.85, 5.17, 5.95], "O17": [9.93, 2.84, 2.06], "O18": [4.96, 5.86, 8.53], "O19": [7.55, 9.6, 9.31], "O20": [2.74, 5.62, 5.71], "O21": [7.05, 10.8, 6.62], "O22": [7.15, 7.21, 10.56], "O23": [6.08, 8.7, 4.34], "O24": [2.41, 1.27, 8.63], "O25": [8.53, 10.79, 3.04], "O26": [8.61, 3.41, 7.22], "O27": [5.68, 0.13, 3.44], "O28": [7.58, 5.42, 1.07], "O29": [0.25, 1.06, 4.26], "O30": [7.29, 3.99, 10.38], "O31": [9.87, 10.48, 9.27], "O32": [3.7, 9.11, 5.3], "O33": [3.99, 8.4, 8.26], "O34": [10.1, 6.32, 1.08], "O35": [4.88, 6.81, 5.82], "O36": [9.74, 4.17, 11.08], "O37": [2.22, 6.03, 0.09], "O38": [5.79, 3.35, 7.77], "O39": [5.4, 1.76, 5.48], "O40": [8.26, 4.4, 3.23], "O41": [3.13, 10.69, 11.05], "O42": [10.56, 3.95, 4.82], "O43": [4.65, 7.76, 10.76], "O44": [3.84, 3.52, 2.21], "O45": [0.65, 4.57, 8.17], "O46": [1.56, 3.14, 10.99], "O47": [7.77, 1.54, 8.84], "O48": [0.28, 0.12, 0.01], "O49": [0.97, 2.34, 6.91], "O50": [8.19, 2.13, 5.07], "O51": [9.76, 0.25, 6.69], "O52": [10.43, 7.45, 10.1], "O53": [6.68, 10.76, 0.66], "O54": [9.17, 5.47, 8.89], "O55": [4.88, 5.27, 11.4], "O56": [10.93, 6.08, 6.26], "O57": [7.51, 7.74, 2.2], "O58": [3.2, 4.48, 9.71], "O59": [2.13, 3.36, 4.54], "O60": [9.99, 8.19, 7.39], "O61": [2.49, 6.91, 3.2], "O62": [8.65, 6.5, 4.8], "O63": [4.62, 2.54, 10.69], "O64": [10.85, 9.64, 4.29], "O65": [10.77, 2.22, 9.39], "O66": [2.59, 9.57, 2.97], "O67": [6.43, 2.47, 2.07], "O68": [5.2, 10.3, 9.78], "O69": [3.85, 0.82, 1.68], "O70": [1.78, 10.8, 6.7], "O71": [5.13, 8.7, 1.71], "O72": [6.96, 8.06, 7.41], "Zr73": [1.81, 3.17, 8.94], "Zr74": [4.86, 4.76, 6.45], "Zr75": [8.81, 6.31, 2.68], "Zr76": [0.59, 2.77, 3.28], "Zr77": [10.78, 2.15, 0.3], "Zr78": [8.27, 11.0, 10.63], "Zr79": [2.06, 10.68, 1.35], "Zr80": [8.59, 9.63, 7.56], "Zr81": [4.85, 0.69, 11.36], "Zr82": [5.99, 8.37, 9.26], "Zr83": [1.09, 4.3, 6.12], "Zr84": [8.92, 3.3, 9.26], "Zr85": [1.01, 6.73, 1.73], "Zr86": [5.31, 10.55, 5.5], "Zr87": [2.97, 1.64, 6.38], "Zr88": [1.74, 10.13, 4.79], "Zr89": [10.83, 6.56, 8.28], "Zr90": [9.38, 0.24, 4.6], "Zr91": [4.16, 8.17, 3.35], "Zr92": [8.58, 4.17, 5.24], "Zr93": [4.9, 2.08, 3.3], "Zr94": [6.91, 7.29, 5.61], "Zr95": [7.09, 1.93, 6.89], "Zr96": [8.93, 6.11, 10.81], "Zr97": [6.99, 9.75, 2.47], "Zr98": [0.28, 0.51, 7.99], "Zr99": [10.95, 9.33, 10.79], "Zr100": [10.35, 7.87, 5.25], "Zr101": [8.01, 3.36, 1.32], "Zr102": [3.33, 10.3, 8.94], "Zr103": [2.94, 4.11, 0.49], "Zr104": [3.01, 7.53, 6.56], "Zr105": [3.26, 4.99, 3.58], "Zr106": [5.44, 4.09, 9.67], "Zr107": [3.37, 6.56, 9.74], "Zr108": [5.81, 6.78, 0.9], "Ti109": [10.04, 4.48, 1.4]}}, "gap_in_hse06_ev": 5.24, "gap_in_r2scan_ev": 4.07, "levels": [{"charges": "+4/+3", "above_valence_edge_in_hse06_ev": 2.79, "below_conduction_edge_in_hse06_ev": 2.45, "above_valence_edge_in_r2scan_ev": 2.28}, {"charges": "+3/+2", "above_valence_edge_in_hse06_ev": 3.85, "below_conduction_edge_in_hse06_ev": 1.39, "above_valence_edge_in_r2scan_ev": 3.07}, {"charges": "+2/+1", "above_valence_edge_in_hse06_ev": 4.5, "below_conduction_edge_in_hse06_ev": 0.74, "above_valence_edge_in_r2scan_ev": 3.53}, {"charges": "+1/0", "above_valence_edge_in_hse06_ev": 4.47, "below_conduction_edge_in_hse06_ev": 0.77, "above_valence_edge_in_r2scan_ev": 3.66, "notes_on_hse06": ["Here a carrier lies mainly on the film's atoms beyond the defect's first neighbours at charge 0, in a trap that the film has anyway or that the defect made."]}, {"charges": "+2/0", "above_valence_edge_in_hse06_ev": 4.49, "below_conduction_edge_in_hse06_ev": 0.75, "above_valence_edge_in_r2scan_ev": 3.59, "notes_on_hse06": ["Here a carrier lies mainly on the film's atoms beyond the defect's first neighbours at charge 0, in a trap that the film has anyway or that the defect made."]}], "vertical_levels": [{"from_charge": "+4", "to_charge": "+3", "above_valence_edge_in_hse06_ev": 3.97, "below_conduction_edge_in_hse06_ev": 1.27}, {"from_charge": "+3", "to_charge": "+4", "above_valence_edge_in_hse06_ev": 1.58, "below_conduction_edge_in_hse06_ev": 3.66}, {"from_charge": "+3", "to_charge": "+2", "above_valence_edge_in_hse06_ev": 4.74, "below_conduction_edge_in_hse06_ev": 0.5}, {"from_charge": "+2", "to_charge": "+3", "above_valence_edge_in_hse06_ev": 2.82, "below_conduction_edge_in_hse06_ev": 2.42}, {"from_charge": "+1", "to_charge": "+2", "above_valence_edge_in_hse06_ev": 3.75, "below_conduction_edge_in_hse06_ev": 1.49}], "u_by_charge_in_hse06_ev": {"+3": 1.06, "+2": 0.65}, "states_in_hse06": [{"charge": "+4", "unpaired_electrons": 0, "lowest_of_the_charges_tried_at_fermi_levels": "below 2.79 eV", "formation_energy_in_r2scan_ev": -10.7, "correction_included_in_hse06_ev": 2.07, "bonds_of_the_added_Ti": "O at 1.85, O at 1.89, O at 1.93, O at 1.93, O at 2.01, O at 2.24 Å", "unpaired_electrons_tried_in_either_method": [0], "starts": {"HSE06": 1, "r²SCAN": 7}, "largest_force_ev_per_angstrom": 0.038, "relaxed_positions_of_atoms_that_moved_over_0.15_angstrom": {"O3": [1.32, 4.8, 2.26], "O7": [1.03, 1.38, 1.83], "O9": [8.81, 1.92, 11.52], "O10": [2.03, 6.73, 8.36], "O14": [10.57, 7.26, 3.32], "O15": [9.24, 9.63, 0.29], "O17": [10.22, 3.29, 1.8], "O27": [5.53, 0.12, 3.35], "O29": [0.13, 1.14, 4.32], "O30": [7.55, 4.14, 10.3], "O34": [10.21, 6.16, 1.09], "O36": [10.14, 4.32, 10.85], "O37": [1.71, 5.9, -0.04], "O41": [3.2, 10.41, 11.0], "O43": [4.57, 7.54, 10.77], "O44": [3.71, 3.48, 2.35], "O46": [1.55, 3.24, 11.22], "O47": [7.9, 1.66, 8.87], "O48": [0.46, 0.07, -0.23], "O55": [4.93, 5.01, 11.47], "O58": [3.34, 4.16, 9.81], "O63": [5.03, 2.33, 10.61], "O69": [3.65, 1.17, 1.22], "Zr77": [10.77, 1.93, 0.25], "Zr81": [4.94, 0.39, 11.25], "Zr84": [9.12, 3.41, 9.09], "Zr85": [1.05, 7.05, 1.95], "Zr93": [4.94, 2.13, 3.47], "Zr96": [8.81, 6.14, 10.68], "Zr103": [3.56, 3.18, 0.42], "Zr106": [5.66, 4.06, 9.59], "Zr107": [3.33, 6.26, 9.86], "Ti109": [11.44, 4.76, 0.62]}}, {"charge": "+3", "unpaired_electrons": 1, "carriers": "on or beside the defect", "lowest_of_the_charges_tried_at_fermi_levels": "above 2.79 eV and below 3.85 eV", "formation_energy_in_r2scan_ev": -8.42, "correction_included_in_hse06_ev": 1.32, "bonds_of_the_added_Ti": "O at 1.94, O at 1.96, O at 2.01, O at 2.04, O at 2.11, O at 2.24 Å", "atoms_with_most_spin": [{"atom": "Ti109", "spin": 0.78}], "unpaired_electrons_tried_in_either_method": [1], "starts": {"HSE06": 1, "r²SCAN": 10}, "largest_force_ev_per_angstrom": 0.017, "relaxed_positions_of_atoms_that_moved_over_0.15_angstrom": {"O3": [1.32, 4.7, 2.36], "O7": [1.05, 1.41, 1.84], "O10": [2.04, 6.78, 8.39], "O14": [10.6, 7.19, 3.33], "O15": [9.22, 9.61, 0.28], "O17": [10.14, 3.21, 1.88], "O27": [5.52, 0.12, 3.34], "O30": [7.49, 4.14, 10.29], "O36": [10.03, 4.27, 10.91], "O37": [1.82, 5.93, 0.05], "O41": [3.19, 10.45, 11.0], "O43": [4.57, 7.56, 10.76], "O44": [3.73, 3.5, 2.34], "O46": [1.59, 3.16, 11.16], "O48": [0.43, 0.08, -0.2], "O55": [4.91, 5.04, 11.47], "O58": [3.35, 4.17, 9.8], "O63": [5.0, 2.34, 10.6], "O69": [3.67, 1.18, 1.24], "Zr77": [10.76, 1.96, 0.27], "Zr81": [4.93, 0.41, 11.25], "Zr84": [9.07, 3.38, 9.13], "Zr85": [1.04, 7.0, 1.86], "Zr93": [4.94, 2.13, 3.45], "Zr103": [3.54, 3.19, 0.41], "Zr106": [5.63, 4.09, 9.56], "Zr107": [3.29, 6.27, 9.95], "Ti109": [11.4, 4.66, 0.73]}}, {"charge": "+2", "unpaired_electrons": 2, "carriers": "on or beside the defect", "lowest_of_the_charges_tried_at_fermi_levels": "above 3.85 eV and below 4.49 eV", "formation_energy_in_r2scan_ev": -5.36, "correction_included_in_hse06_ev": 0.74, "bonds_of_the_added_Ti": "O at 2.01, O at 2.06, O at 2.08, O at 2.10, O at 2.17, O at 2.34 Å", "atoms_with_most_spin": [{"atom": "Ti109", "spin": 1.39}, {"atom": "Zr85", "spin": 0.11, "from_the_added_atom_angstrom": 2.7, "bonds": "O at 2.01, O at 2.01, O at 2.03, O at 2.23, O at 2.25, O at 2.26 Å"}], "other_minima": [{"uncorrected_energy_over_this_in_hse06_ev": 0.14, "unpaired_electrons": 2}], "unpaired_electrons_tried_in_either_method": [0, 2], "starts": {"HSE06": 2, "r²SCAN": 12}, "largest_force_ev_per_angstrom": 0.011, "relaxed_positions_of_atoms_that_moved_over_0.15_angstrom": {"O3": [1.35, 4.77, 2.48], "O7": [1.08, 1.45, 1.83], "O10": [2.05, 6.8, 8.38], "O14": [10.59, 7.18, 3.35], "O17": [10.08, 3.17, 1.92], "O27": [5.52, 0.11, 3.33], "O30": [7.46, 4.13, 10.26], "O33": [4.07, 8.48, 8.13], "O36": [9.94, 4.22, 10.94], "O37": [1.89, 5.91, 0.05], "O39": [5.53, 1.75, 5.4], "O41": [3.18, 10.49, 11.0], "O43": [4.59, 7.57, 10.75], "O44": [3.71, 3.51, 2.33], "O48": [0.39, 0.08, -0.16], "O55": [4.91, 5.04, 11.45], "O58": [3.37, 4.17, 9.78], "O63": [4.99, 2.32, 10.59], "O69": [3.69, 1.18, 1.27], "Zr81": [4.94, 0.41, 11.27], "Zr84": [9.05, 3.37, 9.14], "Zr85": [1.02, 6.92, 1.87], "Zr103": [3.53, 3.19, 0.4], "Zr106": [5.61, 4.08, 9.54], "Zr107": [3.3, 6.27, 9.94], "Ti109": [11.41, 4.66, 0.7]}}, {"charge": "+1", "unpaired_electrons": 1, "carriers": "on or beside the defect", "formation_energy_in_r2scan_ev": -1.82, "correction_included_in_hse06_ev": 0.3, "bonds_of_the_added_Ti": "O at 2.05, O at 2.06, O at 2.12, O at 2.15, O at 2.21, O at 2.36 Å", "atoms_with_most_spin": [{"atom": "Ti109", "spin": 0.77}], "other_minima": [{"uncorrected_energy_over_this_in_hse06_ev": -0.16, "unpaired_electrons": 3, "carriers": "some trapped elsewhere in the film"}, {"uncorrected_energy_over_this_in_hse06_ev": -0.06, "unpaired_electrons": 1, "carriers": "some trapped elsewhere in the film"}], "unpaired_electrons_tried_in_either_method": [1, 3], "starts": {"HSE06": 3, "r²SCAN": 16}, "largest_force_ev_per_angstrom": 0.035, "relaxed_positions_of_atoms_that_moved_over_0.15_angstrom": {"O3": [1.33, 4.75, 2.55], "O7": [1.07, 1.44, 1.85], "O10": [2.06, 6.83, 8.39], "O14": [10.59, 7.15, 3.35], "O17": [10.0, 3.13, 1.98], "O27": [5.5, 0.09, 3.31], "O30": [7.45, 4.16, 10.23], "O33": [4.08, 8.49, 8.1], "O36": [9.93, 4.2, 10.96], "O37": [1.98, 5.82, 0.08], "O39": [5.56, 1.74, 5.36], "O41": [3.19, 10.52, 10.98], "O43": [4.6, 7.57, 10.73], "O44": [3.7, 3.53, 2.32], "O46": [1.66, 3.08, 11.09], "O48": [0.39, 0.09, -0.17], "O55": [4.93, 5.05, 11.43], "O58": [3.38, 4.18, 9.75], "O63": [5.0, 2.33, 10.58], "O69": [3.7, 1.2, 1.27], "Zr81": [4.94, 0.43, 11.27], "Zr84": [9.03, 3.36, 9.15], "Zr103": [3.53, 3.22, 0.39], "Zr106": [5.6, 4.07, 9.52], "Zr107": [3.31, 6.26, 9.94], "Ti109": [11.42, 4.6, 0.79]}}, {"charge": "0", "unpaired_electrons": 4, "carriers": "some trapped elsewhere in the film", "lowest_of_the_charges_tried_at_fermi_levels": "above 4.49 eV", "formation_energy_in_r2scan_ev": 1.83, "bonds_of_the_added_Ti": "O at 1.97, O at 2.06, O at 2.09, O at 2.12, O at 2.12, O at 2.39 Å", "atoms_with_most_spin": [{"atom": "Ti109", "spin": 1.4}, {"atom": "Zr103", "spin": 0.42, "from_the_added_atom_angstrom": 2.9, "bonds": "O at 2.01, O at 2.09, O at 2.17, O at 2.26, O at 2.28, O at 2.40, O at 2.44 Å"}, {"atom": "Zr74", "spin": 0.33, "from_the_added_atom_angstrom": 7.0, "bonds": "O at 2.09, O at 2.13, O at 2.19, O at 2.19, O at 2.21, O at 2.41, O at 2.48 Å"}, {"atom": "Zr104", "spin": 0.25, "from_the_added_atom_angstrom": 6.5, "bonds": "O at 2.03, O at 2.12, O at 2.13, O at 2.15, O at 2.17, O at 2.18 Å"}], "other_minima": [{"uncorrected_energy_over_this_in_hse06_ev": 0.12, "unpaired_electrons": 2}, {"uncorrected_energy_over_this_in_hse06_ev": 0.18, "unpaired_electrons": 4, "carriers": "some away from the defect"}, {"uncorrected_energy_over_this_in_hse06_ev": 0.24, "unpaired_electrons": 2}], "unpaired_electrons_tried_in_either_method": [0, 2, 4], "starts": {"HSE06": 5, "r²SCAN": 19}, "largest_force_ev_per_angstrom": 0.032, "relaxed_positions_of_atoms_that_moved_over_0.15_angstrom": {"O7": [1.23, 1.48, 1.77], "O17": [10.12, 3.11, 1.87], "O18": [5.17, 5.9, 8.7], "O36": [9.84, 4.29, 10.96], "O37": [2.01, 5.86, 0.01], "O44": [3.81, 3.29, 2.31], "O63": [4.71, 2.58, 10.81], "O67": [6.53, 2.56, 2.15], "O69": [3.87, 0.67, 1.61], "Zr77": [10.83, 1.97, 0.24], "Zr85": [1.14, 6.87, 1.82], "Zr93": [5.04, 2.13, 3.44], "Zr96": [8.84, 6.2, 10.73], "Zr103": [3.19, 4.0, 0.53], "Ti109": [11.33, 4.74, 0.61]}}]}